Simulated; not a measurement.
{"material": "amorphous Zn₄₉Sn₂₉Al₁₂Ga₁₀ oxide", "nominal_atomic_percent": {"Al": 5.0, "Ga": 4.17, "O": 58.33, "Sn": 12.08, "Zn": 20.42}, "how_its_cells_were_made": "The learned potential PET-MAD-S 1.6 cooled 6 melts of about 99 atoms (starting temperature 2800 to 3700 K) at 62 to 81 K/ps, with its pressure corrected to DFT's, to 45% of their starting temperature, and then to 300 K in a few ps. VASP, in r²SCAN+rVV10 without spin, then relaxed each glass's atoms and volume at 0 K. Springs kept the hot anions from pairing. So fast a quench leaves more disorder than a real glass has, and the composition may really crystallise or unmix.", "cell": "Number 1 of 6. One cell's values scatter about the glass's.", "atoms_in_the_cell": {"Al": 5, "Ga": 5, "O": 60, "Sn": 12, "Zn": 21}, "structure": {"method": "A learned potential's quench, last relaxed in r²SCAN+rVV10 by our DFT code.", "cubic_cell_side_angstrom": 10.649, "positions_angstrom": {"Al": [[4.72, 3.52, 0.07], [2.37, 2.95, 5.94], [4.89, 1.31, 1.93], [6.15, 7.91, 10.1], [1.76, 0.7, 8.92]], "Ga": [[5.54, 3.37, 5.48], [2.26, 3.82, 8.57], [5.97, 8.97, 2.24], [10.14, 9.38, 7.64], [1.86, 2.13, 0.85]], "O": [[7.4, 10.14, 2.96], [6.34, 1.49, 8.04], [8.85, 2.58, 2.79], [3.75, 7.28, 5.26], [8.88, 0.67, 5.24], [3.38, 6.31, 2.5], [2.19, 8.83, 1.72], [4.89, 4.79, 1.27], [3.32, 7.25, 8.23], [7.6, 4.94, 2.02], [5.23, 10.44, 1.16], [0.61, 0.22, 7.69], [8.4, 10.23, 8.1], [0.62, 4.59, 9.12], [6.34, 1.65, 5.17], [1.39, 6.72, 4.13], [1.14, 3.09, 7.18], [7.06, 4.35, 4.58], [10.63, 8.04, 8.87], [9.34, 3.56, 0.04], [3.64, 4.5, 9.67], [2.94, 2.02, 8.7], [3.81, 10.36, 6.65], [10.41, 5.11, 2.48], [9.73, 3.54, 5.4], [0.86, 8.58, 6.44], [5.39, 6.32, 9.65], [5.92, 4.29, 7.14], [2.71, 9.99, 9.49], [6.3, 7.15, 3.2], [0.82, 1.48, 10.16], [1.6, 1.41, 5.32], [2.02, 9.68, 4.16], [8.88, 6.19, 4.7], [5.73, 9.32, 8.93], [2.05, 3.81, 4.42], [4.7, 7.99, 0.66], [8.12, 1.03, 0.15], [4.08, 1.18, 3.47], [10.01, 8.81, 3.77], [8.97, 2.56, 7.96], [4.57, 4.56, 4.42], [6.22, 2.38, 2.23], [0.35, 5.97, 6.68], [3.13, 4.71, 7.04], [4.03, 2.32, 6.01], [3.79, 2.14, 0.79], [9.62, 6.54, 0.24], [6.38, 3.26, 10.2], [7.23, 8.36, 0.9], [8.91, 8.37, 6.36], [1.74, 3.9, 1.2], [7.6, 7.66, 9.06], [6.44, 9.52, 5.7], [4.72, 9.22, 3.66], [8.48, 5.21, 7.84], [1.25, 1.15, 2.29], [10.25, 9.56, 1.02], [1.69, 6.47, 0.17], [6.14, 6.97, 6.74]], "Sn": [[3.66, 6.25, 0.44], [4.9, 0.19, 5.03], [7.16, 8.7, 7.44], [0.71, 9.87, 2.65], [0.16, 4.93, 0.44], [7.75, 2.95, 1.07], [10.46, 7.34, 5.21], [10.14, 4.22, 7.3], [5.78, 5.21, 3.03], [9.0, 4.4, 3.72], [2.94, 8.0, 3.55], [4.7, 5.81, 7.83]], "Zn": [[4.49, 1.5, 7.74], [7.21, 3.47, 8.44], [8.37, 9.52, 4.63], [3.55, 9.62, 0.51], [6.87, 0.33, 9.48], [3.86, 9.1, 8.18], [8.15, 6.72, 1.44], [8.42, 10.04, 1.24], [7.53, 5.64, 6.14], [1.84, 10.23, 6.05], [2.34, 1.98, 3.62], [5.59, 7.74, 4.97], [2.92, 5.54, 5.21], [10.41, 1.71, 5.46], [7.9, 1.17, 6.85], [1.46, 7.15, 7.81], [9.19, 6.67, 8.96], [0.49, 8.06, 0.13], [7.64, 1.39, 3.72], [9.65, 1.85, 9.65], [1.7, 5.07, 2.94]]}}, "density": {"method": "The volume that VASP's r²SCAN+rVV10 gave after the learned potential's quench.", "known_error": "It was 4% from the measured density (root mean square) in 45 oxide glasses and dense films.", "g_per_cm3": 5.83}, "thermal_conductivity": {"method": "Calculated by the harmonic theory of Allen and Feldman, in r²SCAN+rVV10 without spin, by our plane-wave PAW DFT code. That relaxed the cell's atoms again at its volume, to 0.003 eV/Å, and found its force constants by perturbation theory, at 500 eV and Γ. They were interpolated to 4×4×4 wavevectors, with the long-ranged forces of the Born charges. A mode's diffusivity sums its couplings to the others by the heat flux, and we gave that sum's delta function a Gaussian's standard deviation of 1 meV, which is four spacings of the lower half of the modes. The modes have Bose–Einstein statistics, and the structure is frozen at every temperature. Anharmonicity, the long free paths of sound waves, any electrons' heat and a film's interfaces are left out.", "known_error": "It usually reads low, and it failed its check on films. For about 55 bulk oxide glasses at room temperature, it gave a median 0.8 of the measured value, and 0.65 to 1.1 for eight in ten. About a quarter of those were measured as diffusivities, which we multiplied by our own heat capacities. For 19 oxide and nitride films the median was 0.8 too, but that range was 0.5 to 1.6, and it predicted the changes between one laboratory's films no better than assuming none. In–Zn and In–Ga–Zn oxides read 0.45 to 0.75, and no oxide of Hf or Zr could be checked. Other temperatures are nearly unchecked, and the cold values can be much lower still, as Si₃N₄'s was at 100 K.", "at_300_k_w_per_m_k": 0.838, "along_x_y_and_z_at_300_k_w_per_m_k": [0.839, 0.811, 0.864], "by_temperature_w_per_m_k": {"100 K": 0.452, "150 K": 0.607, "200 K": 0.713, "250 K": 0.787, "300 K": 0.838, "400 K": 0.901, "500 K": 0.935, "600 K": 0.955}}, "dielectric_response": {"method": "Perturbation theory in r²SCAN+rVV10 by our DFT code, on a shifted 2×2×2 mesh, with the ions' part from the harmonic modes at Γ. One soft mode can dominate that part in a cell.", "known_error": "These weren't themselves checked against measurements. In 356 oxide cells both constants were a median 2% above those of a method in VASP, whose static constant erred by about 25% against measured oxides. That one was 1.6 to 1.8 times too high for five of nine films with much La or Zr, and only 0.4 to 0.6 of the four highest measured constants, those of Nb₂O₅, SrTa₂O₆, LaLuO₃ and a bismuth borate.", "electronic_dielectric_constant": 4.02, "static_dielectric_constant": 14.5, "mean_born_charges_e": {"Al": 2.84, "Ga": 3.07, "O": -2.05, "Sn": 3.99, "Zn": 2.16}}, "run_times": ["r²SCAN+rVV10 relaxation, perturbation theory with a field and Allen–Feldman sums in our DFT code (103 atoms): 645 s on 16 vCPUs (AMD EPYC)."]}